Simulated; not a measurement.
{"formula": "K2BiPuSe4", "space_group": "P2/m", "property": "band gap", "method": {"name": "HSE06, without phonons or spin–orbit coupling", "program": "dft", "known_error": "We have no test on such magnets, and in our tests on four magnetic dioxides of actinides HSE06 missed the measured gap by 0.3 eV on average."}, "notes": ["The least direct gap is taken within one spin.", "Spin–orbit coupling, which is left out, may narrow this gap.", "In our tests on 266 insulators with bismuth, it took 0.45 eV off the gap in the median, and up to 1.7.", "HSE06 with spin–orbit coupling isn't set up here for magnets.", "Coordinates of k are in the reciprocal axes of the conventional cell.", "The remaining notes are on the crystal's structure and ground state.", "A partly filled 5f shell has several states in r²SCAN, and a calculation can end in one that is up to 0.1 eV per atom above the lowest, with another gap and another ranking of the magnetic orders.", "r²SCAN puts the filled 5f levels of plutonium too high and the empty ones too low, so the real gap may be much wider than r²SCAN's.", "The ground state's two gaps alone don't show whether spin–orbit coupling has inverted the bands.", "r²SCAN+rVV10 can choose the wrong magnetic order, or give one to a crystal that really has none."], "caution": "The crystal's structure or ground state is in some doubt; see the notes after the results.", "structure": {"cell": {"a": 7.435, "b": 4.273, "c": 7.954, "beta": 108.15}, "sites": [["K", "1a", 0, 0, 0], ["K", "1e", 0.5, 0.5, 0], ["Bi", "1f", 0, 0.5, 0.5], ["Pu", "1g", 0.5, 0, 0.5], ["Se", "2m", 0.2394, 0, 0.7155], ["Se", "2n", 0.2647, 0.5, 0.2891]], "relaxed_in": "r²SCAN+rVV10", "starting_structure": "a calculated one from the Alexandria database"}, "values": {"band_gap_eV": 1.9, "gap_type": "between opposite spins", "valence_top_at": "Γ", "conduction_bottom_at": "zone-boundary point k = (0, 0, 0.5)", "least_direct_gap_eV": 2.01, "least_direct_gap_at": "zone-boundary point k = (0, 0, 0.5)", "band_gap_with_spin_orbit_eV": null}, "ground_state": {"method": "r²SCAN+rVV10", "program": "dft", "energy_above_hull_meV_per_atom": 0, "band_gap_eV": 0.87, "band_gap_with_spin_orbit_eV": 0.45, "magnetic_order": "ferromagnetic", "kind_of_order_is_decided_in_this_method": false}, "notes_on_the_results": {"notes": ["The valence top is in the majority spin, and the conduction bottom in the other.", "The remaining notes are on the crystal's structure and ground state.", "The ground state's moments on plutonium are the spins alone, without the orbital moments that spin–orbit coupling brings. The real moments on plutonium, and their order, may be quite different, or they may vanish.", "The magnetic order is undecided, since the lowest states are too close to rank with confidence.", "The magnetic order is in doubt, since the runs that ranked the orders may have filled the orbitals differently."]}, "run_times": {"this_property": ["HSE06 single point with band energies, 2 runs (8 atoms, 45 k-points, bands at 7 k-points, spin-polarised): 3.0 to 4.9 min each on 16 vCPUs.", "PBEsol+U single point, 2 runs (8 atoms, 12 k-points, spin-polarised): 7 to 20 s each on 4 vCPUs (Intel Xeon).", "PBEsol+U search for the lowest filling of the orbitals (8 atoms, 12 k-points, spin-polarised, light settings): 43 s on 4 vCPUs (Intel Xeon).", "Together these used 2.2 vCPU-hours."]}}